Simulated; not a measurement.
{"formula": "CsAuTe3", "space_group": "C2/c", "property": "band gap", "method": {"name": "HSE06, without phonons or spin–orbit coupling, but for the values that name the coupling", "program": "dft", "known_error": "In our tests on 150 semiconductors to which it gave 1 to 4 eV, HSE06 missed the measured gap by 0.3 eV on average, and was up to about 1 eV too narrow in ionic ones."}, "notes": ["HSE06's band edges were sought on its k-mesh, at points where the ground state's bands lie at or near their edges, and where its own levels pointed to a narrower gap. So a place that symmetry doesn't fix is usually taken from those bands, and is only rough.", "The change that spin–orbit coupling makes to the gap is from HSE06 made self-consistent with it.", "Coordinates of k are in the reciprocal axes of the conventional cell."], "values": {"band_gap_eV": 1.17, "gap_type": "indirect", "valence_top_at": "near k = (0.59, 0, 0.06)", "conduction_bottom_at": "zone-boundary point k = (0, 1, 0)", "least_direct_gap_eV": 1.41, "least_direct_gap_at": "near k = (0.37, 0.71, −0.08)", "band_gap_with_spin_orbit_eV": 1.13, "least_direct_gap_with_spin_orbit_eV": 1.33}, "structure": {"cell": {"a": 7.228, "b": 12.937, "c": 8.243, "beta": 103.09}, "sites": [["Cs", "4e", 0, 0.1765, 0.25], ["Au", "4e", 0, 0.451, 0.25], ["Te", "4e", 0, 0.799, 0.25], ["Te", "8f", 0.2324, 0.4319, 0.0506]], "relaxed_in": "r²SCAN+rVV10", "starting_structure": "a calculated one, made by putting other elements into a structure from the Materials Project or the Crystallography Open Database and relaxing it with the learned potential PET-OMat"}, "ground_state": {"method": "r²SCAN+rVV10", "program": "dft", "energy_above_hull_meV_per_atom": 16, "band_gap_eV": 0.86, "band_gap_with_spin_orbit_eV": 0.84, "magnetic_order": "none"}, "run_times": {"this_property": ["HSE06 single point with band energies, 2 runs (10 atoms): 13 s (12 k-points, bands at 2 k-points) and 22 s (45 k-points, bands at 8 k-points) on 16 vCPUs (AMD EPYC).", "HSE06+SOC single point with band energies (10 atoms, 12 k-points, bands at 2 k-points): 54 s on 32 vCPUs (AMD EPYC).", "Together these used 38 vCPU-minutes."]}}